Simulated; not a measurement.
{"formula": "PbBi6Te10", "space_group": "R-3m", "property": "electric field gradients and quadrupole couplings", "method": {"name": "r²SCAN+rVV10", "program": "dft", "known_error": "In our tests on 74 crystals, 83 quadrupole couplings of various elements lay typically 10% from the measured ones, and within 25% four times in five, though small ones can be far off."}, "notes": ["The gradients are for atoms at rest. Vzz is the tensor's principal value of largest size. A coupling is the size of eQVzz/h, for the isotope's tabulated quadrupole moment Q (Stone, IAEA, INDC(NDS)-0833, 2021, and for Bi arXiv:2503.19488). A site's number counts its element's sites in the structure's order. The gradients are calculated with harder PAW data than usual, which can change the gradients at elements other than Bi by about a tenth.", "Spin–orbit coupling is left out, which can move the gradients at and beside Pb, Bi and Te. In our tests it moved some heavy elements' by next to nothing, and Bi's in Bi₂Se₃ by over half.", "The remaining notes are on the crystal's structure and ground state.", "The ground state's band edges weren't searched for again with spin–orbit coupling, so its gap with that may be too wide. The ground state's two gaps alone don't show whether spin–orbit coupling has inverted the bands.", "Without spin–orbit coupling, the gap in r²SCAN+rVV10 of a compound of Pb, Bi or Po can be far wider than the real one, as it is in PbTe and Bi₂Te₃.", "With spin–orbit coupling a gap in r²SCAN+rVV10 is usually too narrow, unless the bands are inverted, so it needn't be nearer the real one than the gap without."], "values": {"sites": {"Pb": {"Vzz_1e21_V_per_m2": -0.48, "asymmetry": 0.0}, "Bi1": {"Vzz_1e21_V_per_m2": 2.6, "asymmetry": 0.0, "Vzz_axis": "along c", "isotope": "209Bi", "quadrupole_coupling_size_MHz": 26.5, "highest_NQR_line_MHz": 4.42}, "Bi2": {"Vzz_1e21_V_per_m2": 2.1, "asymmetry": 0.0, "Vzz_axis": "along c", "isotope": "209Bi", "quadrupole_coupling_size_MHz": 21.4, "highest_NQR_line_MHz": 3.57}, "Bi3": {"Vzz_1e21_V_per_m2": 2.73, "asymmetry": 0.0, "Vzz_axis": "along c", "isotope": "209Bi", "quadrupole_coupling_size_MHz": 27.8, "highest_NQR_line_MHz": 4.64}, "Te1": {"Vzz_1e21_V_per_m2": -5.47, "asymmetry": 0.0}, "Te2": {"Vzz_1e21_V_per_m2": 9.49, "asymmetry": 0.0}, "Te3": {"Vzz_1e21_V_per_m2": -4.93, "asymmetry": 0.0}, "Te4": {"Vzz_1e21_V_per_m2": 8.9, "asymmetry": 0.0}, "Te5": {"Vzz_1e21_V_per_m2": -5.12, "asymmetry": 0.0}}}, "structure": {"cell": {"a": 4.415, "c": 105.404}, "sites": [["Pb", "3a", 0, 0, 0], ["Bi", "6c", 0, 0, 0.2353], ["Bi", "6c", 0, 0, 0.2954], ["Bi", "6c", 0, 0, 0.47], ["Te", "6c", 0, 0, 0.054], ["Te", "6c", 0, 0, 0.1173], ["Te", "6c", 0, 0, 0.1806], ["Te", "6c", 0, 0, 0.3519], ["Te", "6c", 0, 0, 0.4153]], "relaxed_in": "r²SCAN+rVV10", "starting_structure": "a calculated one from the Materials Project"}, "ground_state": {"method": "r²SCAN+rVV10", "program": "dft", "energy_above_hull_meV_per_atom": 0, "magnetic_order": "none"}, "notes_on_the_results": {"notes": ["By Löwdin's projections, Bi1's p orbital along the axis of Vzz holds 0.86 electrons, and the two across it 0.87 each on average; Bi2's p orbital along the axis of Vzz holds 0.86 electrons, and the two across it 0.87 each on average; Bi3's p orbital along the axis of Vzz holds 0.86 electrons, and the two across it 0.87 each on average. These counts move charge from anions to cations, so they compare only between sites with like neighbours, and to about 0.03 electron. In our tests an imbalance of under 0.2 electron followed the gradient poorly."]}, "run_times": {"this_property": ["r²SCAN+rVV10 single point with electric field gradients (17 atoms, 100 k-points, 800 eV cutoff): 40 s on 16 vCPUs (AMD EPYC).", "r²SCAN+rVV10 single point (17 atoms, 100 k-points): 21 s on 16 vCPUs (AMD EPYC).", "Together these used 16 vCPU-minutes."]}}